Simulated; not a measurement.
{"formula": "HgZnTe2", "space_group": "Pmn2_1", "property": "phonon spectrum", "method": {"name": "harmonic phonons by finite displacements in r²SCAN+rVV10", "program": "The DFT code for the forces and phonopy 4.13 for the interpolation, with our own scripts for the force constants and sums", "known_error": "In our tests of r²SCAN on insulators without moments, the highest optical frequency at Γ, without any longitudinal shift, was typically 1.3% from the measured one (91 crystals) and the entropy at 298 K 1.2% (62), with nine in ten within about 6 and 4%, but one soft polar mode was 30% too low."}, "notes": ["The force constants are from frozen waves at 8 distinct wavevectors, on a superlattice that is at least 8 Å across.", "The LO–TO splitting is from Born charges and ε∞ found by perturbation theory with r²SCAN.", "The optical frequencies at Γ are without the shift of the longitudinal modes.", "The sums over the modes are given whether or not the crystal survives to each temperature, and leave out anharmonicity and thermal expansion.", "An instability between the calculated wavevectors could be missed, as could a weak one to a uniform strain.", "The Debye temperature is that of a Debye spectrum with the same mean frequency, and can lie far from the usual one, which rests on the sound waves.", "The dispersion's lines are in the reciprocal axes of the conventional cell, and run from Γ up to the wave that doubles the primitive cell. A point with * is interpolated, which is least sure for the lowest branches, and can make a real mode imaginary. At ζ = 0 the longitudinal modes have their shift for that direction. On a superlattice under 10 Å across, a low mode with * can be off by half or more, as one was in our test of HfVGe. Here the interpolation may well make the lowest modes too soft.", "Wavevectors q are in the reciprocal axes of the conventional cell.", "The values leave out spin–orbit coupling.", "The remaining notes are on the crystal's structure and ground state.", "The ground state's two gaps alone don't show whether spin–orbit coupling has inverted the bands.", "With spin–orbit coupling a gap in r²SCAN+rVV10 is usually too narrow, unless the bands are inverted, so it needn't be nearer the real one than the gap without."], "caution": "Some of these results are doubtful; see the notes after them.", "values": {"has_imaginary_modes": false, "highest_frequency_cm-1": 193, "optical_frequencies_at_gamma_cm-1": [17, 23, 32, 44, 48, 53, 85, 97, 119, 126, 130, 130, 131, 132, 138, 168, 171, 172, 174, 181, 182], "highest_longitudinal_frequency_at_gamma_cm-1": 193, "frequencies_at_zone_boundary_cm-1": {"q = (0, 1/2, 0)": [16, 18, 25, 29, 30, 40, 48, 52, 59, 65, 106, 119, 121, 125, 130, 133, 138, 141, 168, 171, 175, 176, 184, 188], "q = (1/2, 0, 0)": [19, 19, 24, 24, 40, 40, 60, 60, 93, 93, 119, 119, 132, 132, 137, 137, 144, 144, 166, 166, 174, 174, 178, 178], "q = (0, 0, 1/2)": [20, 20, 24, 24, 36, 36, 43, 43, 77, 77, 108, 108, 124, 124, 131, 131, 141, 141, 169, 169, 175, 175, 185, 185], "q = (0, 1/2, 1/2)": [20, 20, 30, 30, 40, 40, 43, 43, 82, 82, 102, 102, 124, 124, 128, 128, 142, 142, 169, 169, 179, 179, 182, 182], "q = (1/2, 0, 1/2)": [20, 20, 25, 25, 44, 44, 55, 55, 97, 97, 123, 123, 130, 130, 135, 135, 145, 145, 165, 165, 173, 173, 176, 176], "q = (1/2, 1/2, 0)": [23, 23, 29, 29, 45, 45, 61, 61, 96, 96, 114, 114, 131, 131, 141, 141, 143, 143, 166, 166, 171, 171, 180, 180], "q = (1/2, 1/2, 1/2)": [24, 24, 32, 32, 47, 47, 59, 59, 92, 92, 120, 120, 130, 130, 138, 138, 143, 143, 164, 164, 171, 171, 180, 180]}, "dispersion_cm-1": {"(ζ, 0, 0)": {"ζ = 0": [0, 0, 0, 17, 23, 33, 44, 48, 53, 85, 97, 126, 130, 130, 130, 131, 132, 138, 168, 172, 174, 181, 182, 184], "ζ = 1/8*": [9, 11, 21, 23, 26, 39, 42, 51, 55, 88, 100, 125, 129, 130, 132, 133, 133, 137, 168, 172, 174, 180, 180, 184], "ζ = 1/4*": [13, 20, 26, 29, 32, 36, 47, 64, 65, 95, 107, 124, 129, 130, 133, 134, 137, 140, 166, 173, 173, 178, 179, 182], "ζ = 3/8*": [12, 20, 27, 29, 35, 42, 51, 67, 81, 98, 115, 122, 131, 131, 135, 136, 142, 143, 164, 171, 173, 176, 178, 178], "ζ = 1/2": [19, 19, 24, 24, 40, 40, 60, 60, 93, 93, 119, 119, 132, 132, 137, 137, 144, 144, 166, 166, 174, 174, 178, 178]}, "(0, ζ, 0)": {"ζ = 0": [0, 0, 0, 17, 23, 32, 45, 48, 53, 88, 97, 119, 127, 130, 131, 132, 134, 140, 168, 171, 174, 180, 182, 188], "ζ = 1/8*": [6, 8, 16, 18, 25, 31, 44, 48, 53, 85, 100, 119, 126, 130, 130, 132, 135, 140, 168, 171, 174, 179, 183, 188], "ζ = 1/4*": [11, 16, 18, 28, 30, 31, 44, 48, 55, 78, 103, 119, 124, 128, 130, 133, 137, 140, 168, 171, 175, 178, 183, 188], "ζ = 3/8*": [15, 18, 22, 29, 30, 39, 46, 48, 57, 70, 105, 119, 122, 126, 130, 133, 138, 141, 168, 171, 175, 177, 184, 188], "ζ = 1/2": [16, 18, 25, 29, 30, 40, 48, 52, 59, 65, 106, 119, 121, 125, 130, 133, 138, 141, 168, 171, 175, 176, 184, 188]}, "(0, 0, ζ)": {"ζ = 0": [0, 0, 0, 17, 24, 32, 44, 48, 54, 85, 98, 119, 126, 130, 130, 131, 138, 143, 168, 171, 172, 175, 181, 193], "ζ = 1/8*": [9, 11, 18, 19, 24, 33, 42, 48, 52, 87, 100, 119, 123, 128, 130, 131, 141, 143, 168, 170, 172, 175, 181, 192], "ζ = 1/4*": [16, 18, 21, 24, 35, 36, 37, 47, 49, 90, 104, 115, 120, 128, 128, 131, 142, 143, 168, 170, 173, 175, 182, 191], "ζ = 3/8*": [19, 19, 23, 26, 32, 39, 39, 45, 61, 88, 107, 109, 122, 127, 129, 131, 141, 142, 169, 170, 174, 175, 183, 188], "ζ = 1/2": [20, 20, 24, 24, 36, 36, 43, 43, 77, 77, 108, 108, 124, 124, 131, 131, 141, 141, 169, 169, 175, 175, 185, 185]}}, "density_of_states": {"bin_width_cm-1": 10, "percent_of_modes": [1, 3, 10, 7, 6, 5, 3, 1, 3, 3, 4, 3, 8, 13, 5, 0, 6, 15, 5, 0]}, "mean_frequency_cm-1": 105, "mean_frequency_by_element_cm-1": {"Hg": 60, "Zn": 135, "Te": 113}, "debye_temperature_of_the_mean_frequency_K": 202, "widest_gap_cm-1": 16, "branch_groups": [{"branches": 18, "range_cm-1": [0, 146], "kinetic_energy_percent": {"Te": 54, "Hg": 33, "Zn": 13}}, {"branches": 6, "range_cm-1": [162, 193], "kinetic_energy_percent": {"Zn": 62, "Te": 38}}], "zero_point_energy_meV_per_atom": 19.6, "vibrational_free_energy_meV_per_atom": {"50 K": 17, "100 K": 8, "200 K": -25, "298 K": -69, "600 K": -248, "1000 K": -546}, "vibrational_entropy_J_per_K_mol_atoms": {"50 K": 11.4, "100 K": 23.0, "200 K": 38.3, "298 K": 47.8, "600 K": 65.0, "1000 K": 77.7}, "isochoric_heat_capacity_J_per_K_mol_atoms": {"50 K": 12.9, "100 K": 20.0, "200 K": 23.5, "298 K": 24.3, "600 K": 24.8, "1000 K": 24.9}, "isochoric_specific_heat_at_298_K_J_per_g_K": 0.186, "mean_on_site_force_constant_N_per_m": {"Hg": 67, "Zn": 82, "Te": 114}, "rms_displacement_along_one_axis_at_298_K_Å": null, "rms_displacement_along_one_axis_at_0_K_Å": null, "rms_displacement_by_axis_at_298_K_Å": null}, "structure": {"cell": {"a": 4.439, "b": 8.916, "c": 6.302}, "sites": [["Hg", "2a", 0, 0.1388, 0], ["Zn", "2a", 0, 0.6185, -0.0003], ["Te", "2a", 0, 0.3907, 0.2679], ["Te", "2a", 0, 0.8652, 0.2264]], "relaxed_in": "r²SCAN+rVV10", "starting_structure": "a calculated one from the Alexandria database"}, "ground_state": {"method": "r²SCAN+rVV10", "program": "dft", "energy_above_hull_meV_per_atom": 8, "magnetic_order": "none"}, "notes_on_the_results": {"notes": ["No mode is imaginary at the wavevectors that were calculated. Between them the interpolation dips to 7i cm⁻¹ in a few modes, which is probably its own error. Calculated directly at q = (1/4, 1/2, 0), where it gave 4i, the lowest mode is 22 cm⁻¹.", "The zone's boundary is listed only where a wave doubles the cell. The softest mode there has 67% of its kinetic energy on Hg and 30% on Te, and moves the atoms mostly along a. Hg moves furthest.", "The displacements are unsettled and may be far off, and the sums at 50 to 200 K are less sure than the rest, since they rest on the longest waves, which the interpolation makes too soft.", "The remaining notes are on the crystal's structure and ground state.", "Another structure of this formula, one built by analogy in space group I-42d, lies 6 meV per atom below the crystal.", "In r²SCAN+rVV10, a gap as narrow as this crystal's is often half the real one, or less."]}, "run_times": {"this_property": ["r²SCAN+rVV10 single point (8 atoms, 256 k-points): 46 s on 4 vCPUs (AMD EPYC).", "r²SCAN+rVV10 single point, 71 runs: from 16 s (8 atoms, 256 k-points) to 2.0 min (32 atoms, 64 k-points) on 16 vCPUs, summing to 57 min.", "r²SCAN DFPT permittivity and Born charges with their ground state (8 atoms, 144 k-points, further k-points of its own for the field's response): 94 s on 16 vCPUs (AMD EPYC).", "phonopy, phonon spectrum and thermal properties from given force constants (8 atoms): 3 s on 4 vCPUs (AMD EPYC).", "phonopy, phonon density of states from given force constants (8 atoms): 3 s on 4 vCPUs (AMD EPYC).", "phonopy, phonon dispersion from given force constants (8 atoms): 2 s on 4 vCPUs (AMD EPYC).", "Together these used 16 vCPU-hours."]}}